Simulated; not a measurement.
{"formula": "Y3Ni4Ga4", "space_group": "I-43m", "property": "plasma frequency and Fermi velocity", "method": {"name": "r²SCAN", "program": "The DFT code and BoltzTraP2 26.3.1", "known_error": "In our tests on 28 metals, its plasma frequencies missed the measured ones by 13% in the median and were mostly too high, most of all in the magnets Fe and FeSn, at 1.7 and 2.6 times the measured."}, "notes": ["BoltzTraP2 interpolated the bands from 56 irreducible k-points. The sums over the Fermi surface are at 300 K, without spin–orbit coupling. The plasma frequency is Drude's, unscreened. All electrons are taken to have one mean free path λ, which isn't calculated. Correlations that make electrons heavier are left out.", "These are the figures of the magnetic order that is given, and can change much with that order."], "caution": "The crystal's structure or ground state is in some doubt; see the notes after the results.", "structure": {"cell": {"a": 7.269}, "sites": [["Y", "6b", 0, 0.5, 0.5], ["Ni", "8c", 0.1225, 0.1225, 0.1225], ["Ga", "8c", 0.3032, 0.3032, 0.3032]], "relaxed_in": "r²SCAN", "starting_structure": "a calculated one from the Alexandria database"}, "values": {"plasma_frequency_eV": 2.94, "rms_fermi_velocity_1e5_m_per_s": 3.31, "resistivity_times_mean_free_path_1e-16_ohm_m2": 20.2, "spin_polarisation_of_current_percent": 44}, "ground_state": {"method": "r²SCAN", "program": "dft", "energy_above_hull_meV_per_atom": 51, "magnetic_order": "ferromagnetic"}, "notes_on_the_results": {"notes": ["The mean plasma frequency is 2.50 eV for the majority spin and 1.55 eV for the minority spin, which add in squares. In these sums the two spins have 0.37 and 0.16 states per eV and atom, with root-mean-square velocities of 3.35 and 3.21 × 10⁵ m/s. With one relaxation time, the current's spin polarisation is 44%, in favour of the majority spin.", "The remaining notes are on the crystal's structure and ground state.", "Another structure of this formula, one from Alexandria in space group Immm, lies 7 meV per atom below the crystal.", "DFT often gives a metal weak moments that the real one lacks, so this one's may not be real."]}, "run_times": {"this_property": ["r²SCAN single point with band energies, 3 runs (11 atoms, 8×8×8 k-mesh, spin-polarised): from 30 s (bands at 56 k-points) to 2.2 min (bands at 320 k-points) on 16 vCPUs (Intel Xeon), summing to 3.3 min.", "BoltzTraP2, band interpolation and Boltzmann transport, 2 runs (11 atoms, 13 bands): 6 s (29 irreducible k-points) and 8 s (56 irreducible k-points) on 4 vCPUs (AMD EPYC).", "Together these used 53 vCPU-minutes."]}}